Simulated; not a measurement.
{"formula": "CsPbCl3", "space_group": "Pm-3m", "property": "the elastic constants, and the bulk, shear and Young's moduli", "method": {"name": "small strains, starting from the crystal as relaxed in LAK", "program": "VASP 6.6.1", "run_in": "LAK", "as_run": ["VASP strained the relaxed crystal, in LAK."], "in_general": "The cell is strained slightly along each independent direction, its atoms are relaxed, and the elastic constants are read from the stresses, in the ground state's own method and magnetic order. The moduli are Hill's means for a dense polycrystal at 0 K. They say how a perfect crystal gives at first, and nothing of when it yields or breaks. Our DFT code, VASP or ABINIT gives the forces and stresses, and our own scripts fit the constants to them. Outside our DFT code they also relax the atoms, and they correct VASP's stress for its cutoff."}, "notes": ["VASP strained the relaxed crystal, in LAK."], "caution": "Some of these results are doubtful; see the notes after them.", "values": {"bulk_modulus_in_GPa": 26, "shear_modulus_in_GPa": 10, "Young's_modulus_in_GPa": 26}, "structure": {"cell": {"a": 5.715}, "sites": [["Cs", "1a", 0, 0, 0], ["Pb", "1b", 0.5, 0.5, 0.5], ["Cl", "3c", 0, 0.5, 0.5]], "relaxed_in": "LAK", "starting_structure": "a calculated one from the Materials Project"}, "notes_on_the_results": {"notes": ["Elastic constants in GPa (atoms relaxed under strains of about 1%): C₁₁ = 58.6, C₁₂ = 9.2, C₄₄ = 4.5.", "A polycrystal, by Hill's mean: bulk modulus 25.6 GPa, shear modulus 9.6 GPa, Young's modulus 25.7 GPa, Poisson's ratio 0.33. The crystal is so anisotropic that the mean is only a rough guide, since Reuss's and Voigt's bounds put the shear modulus between 6.7 and 12.6 GPa."]}, "run_times": {"this_calculation": ["The learned potential PET-OMat, finite-difference Hessian to precondition DFT's relaxation, 2 runs (5 atoms): 1 s each on 4 vCPUs (AMD EPYC).", "VASP, LAK relaxation in a fixed cell for the elastic constants, 2 runs (5 atoms, 5×5×5 k-mesh, 1 step): 38 to 40 s each on 16 vCPUs (AMD EPYC).", "Together these used 21 vCPU-minutes."]}}